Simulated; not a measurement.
{"step": "Rh(hfac)(CO)2* → Rh(CO)2* + hfac*", "abbreviations": {"hfac": "hexafluoroacetylacetonate, C5HO2F6"}, "face": "Rh(211)", "about": "Part of a network of reactions for the thermal atomic layer deposition of Rh on itself. The slab was cut from the crystal at rev-vdW-DF2's lattice (a = 3.811 Å), and is 8.4 Å thick, with its lowest 50% of atoms held. It has (111) terraces three atoms wide, between (100) steps. In rev-vdW-DF2's tests of this slab with Cl, CO and an adatom, a finer k-mesh than the energies' moved an energy of adsorption by up to 0.02 eV (1.3%), a wider cell (where the site was the same) by 0.006 eV (0.4%), and more held layers by 0.03 eV (1.7%), where the percentages are of those energies' mean size. The clean slab has no moment in rev-vdW-DF2, but r²SCAN+rVV10 has a magnetic state that is 2 meV an atom lower, which isn't used.", "method": "Plane-wave PAW DFT in our DFT code. rev-vdW-DF2 made the structures and vibrations, from starts that learned potentials proposed, and r²SCAN+rVV10, optB88-vdW and RPBE are single points on those structures. optB88-vdW is close kin to rev-vdW-DF2, so their agreement shows little, and RPBE has no dispersion, so it binds large fragments too weakly. A star marks what is adsorbed. Each fragment is alone in its cell on a clean face, where a film that grows is crowded and rough. Energies are electronic, with no zero-point energy unless they say so. The slab is Rh120, with its lowest 60 atoms held, in a cell of 1.78 nm² by 25 Å, with a dipole correction. Its k-mesh is 2×2 shifted for structures and 2×2 shifted for energies, which are extrapolated from a Gaussian smearing of 0.2 eV. Each energy had a search for lower electronic states. rev-vdW-DF2's also tested for a magnet, and the other methods have spin only where it found one. Wavenumbers are with the slab held still, so by the reduced mass the stretch of a bond to one of its atoms is too low, by up to about half where that atom is much the lighter. Reactants and products are each at their lowest found, and apart, from runs that aren't among those timed here. For a metal complex that any cycle doses, a whole silane, H2, O2, O3 and N2O, that is only among the forms in which it lands from the gas. Free molecules and solids were relaxed in rev-vdW-DF2 too, in cells and meshes of their own, and each method has one cutoff for them and the slab. Atoms count as bonded within 1.22 times the sum of their covalent radii plus 0.1 Å, and hollows of different stacking aren't told apart.", "search": "The learned potential PET-MAD began 32 scans, and refined the lowest. Another learned potential climbed from 32 copies of the lowest tops. A second search began from a low pose of Rh(hfac)(CO)2* that DFT had relaxed. DFT tried 5 of the lowest paths, and a lower one may exist. Moves between sites and conformers are taken to be faster than the step. One calculator jumped between all these structures, which is the likely cause of any warning on its trajectory's energy.", "known_errors": ["Against 15 barriers of small molecules on Ru, Rh, Ir and NiAl, derived from measurements (three are those of functionals that match molecular beams, one of them RPBE), the mean absolute error was 0.41 eV (46% of the mean size) in rev-vdW-DF2, 0.50 (55%) in r²SCAN+rVV10, 0.35 (39%) in optB88-vdW and 0.16 (18%) in RPBE. On average rev-vdW-DF2 put the 7 from the gas 0.56 eV (77%) too low, the 5 splittings on the surface 0.29 eV (31%) too low and the 3 recombinations 0.28 eV (22%) too high. In rev-vdW-DF2, 29 differences between them of over 0.2 eV (0.87 on average) were 58% off, and 86% had the right sign. So rev-vdW-DF2 missed our pass mark (0.2 eV and 25%, with differences under 50% off and 85% right in sign). RPBE met it. Trends between faces are barely tested. No measured case had a halogen, a precursor or a large ligand, or was on Mo or a silicide.", "In all 26 whole reactions that were checked against tabulated enthalpies (of metal halides, carbonyls and RuO₄), all four methods put the way from the gaseous precursor to the film too far uphill, by a mean 1.6 to 1.9 eV a molecule (47% to 57% of the mean size). Their spread doesn't show this error, and how it's shared among the steps is unknown.", "A random 162 steps were searched again on PET-MAD alone, about three times as hard and from another seed. In rev-vdW-DF2 its top was over 0.1 eV lower (about 14% of a typical barrier) in 24, and that much higher in 11. Only 10 of the lower ones were converged saddles that lead to the products, and those were at most 0.5 eV lower.", "As a test of the program alone, VASP made r²SCAN+rVV10 single points on the same structures for 1099 steps of smaller fragments without spin. Its barriers differed from our DFT code's by a mean 0.004 eV (0.6% of their mean size), and by at most 0.03."], "outcome": "The top is a saddle that was converged on DFT's forces, with a negative curvature along its mode. DFT relaxations from its two sides gave the structures before and after it. Those could stop at 0.05 eV/Å, so either may be a shelf and no true minimum.", "top_above_the_reactants_eV": {"rev-vdW-DF2": 0.55, "r²SCAN+rVV10": 0.56, "optB88-vdW": 0.59, "RPBE": 0.53, "range": "0.06 eV, 11% of their mean size (0.04 eV without RPBE)"}, "top_above_the_free_molecule_eV": {"rev-vdW-DF2": -3.49, "r²SCAN+rVV10": -4.24, "optB88-vdW": -3.49, "RPBE": -0.97, "range": "3.27 eV, 107% of their mean size (0.75 eV without RPBE)", "signs": "agree"}, "reaction_energy_eV": {"rev-vdW-DF2": -0.34, "r²SCAN+rVV10": -0.47, "optB88-vdW": -0.19, "RPBE": 0.04, "range": "0.51 eV, 196% of their mean size (0.28 eV without RPBE)", "signs": "differ, but only by RPBE's"}, "rates": {"about": "By transition-state theory, at kT/h over the highest in free energy of the top and the two sides, with no tunnelling, diffusion or count of equivalent paths. Where two fragments meet, a constant is per site, and is to be multiplied by both coverages. The adsorbate's atoms vibrate harmonically on a rigid slab, with imaginary modes and those under 50 cm⁻¹ raised to that, which understates the entropy of what is loosely bound.", "°C": [200, 300, 400], "forward": {"rev-vdW-DF2_zero_point_change_to_the_top_eV": -0.04, "rev-vdW-DF2_prefactor_over_the_top_at_300_°C_per_s": "3.5e+12", "log10_rate_constant_per_s": {"rev-vdW-DF2": [7.0, 8.0, 8.7], "r²SCAN+rVV10": [6.9, 7.9, 8.6], "optB88-vdW": [6.7, 7.7, 8.4], "RPBE": [7.2, 8.2, 8.9], "range": [0.5, 0.5, 0.5], "range_without_RPBE": [0.3, 0.3, 0.3]}}, "backward": {"rev-vdW-DF2_zero_point_change_to_the_top_eV": -0.02, "rev-vdW-DF2_prefactor_over_the_top_at_300_°C_per_s": "4.3e+13", "log10_rate_constant_per_s": {"rev-vdW-DF2": [4.2, 5.9, 7.1], "r²SCAN+rVV10": [2.8, 4.7, 6.1], "optB88-vdW": [5.5, 6.9, 8.0], "RPBE": [8.5, 9.5, 10.1], "range": [5.7, 4.8, 4.0], "range_without_RPBE": [2.7, 2.2, 1.9]}}, "from_the_gas": {"about": "Of an ideal gas that is trapped at every collision, and then either leaves or takes this step, on 15 sites a nm².", "collisions_per_site_and_s_at_10_Pa": [4200.0, 3800.0, 3500.0], "log10_chance_per_collision": {"rev-vdW-DF2": [0.0, 0.0, 0.0], "r²SCAN+rVV10": [0.0, 0.0, 0.0], "optB88-vdW": [0.0, 0.0, 0.0], "RPBE": [0.0, 0.0, 0.0], "range": [0.0, 0.0, 0.0], "range_without_RPBE": [0.0, 0.0, 0.0]}}}, "in_rev-vdW-DF2": {"apart": {"Rh(hfac)(CO)2*": "Rh to 5 Rh; C to 1 Rh (×4); O to 1 Rh", "Rh(CO)2*": "Rh to 5 Rh; C to 2 Rh; C to 1 Rh", "hfac*": "O to 2 Rh (×2); C to 1 Rh (×3)"}, "along_the_path": {"before": {"eV_against_the_top_on_the_structures_mesh": -0.55, "parting_Rh1–O6_Å": 2.19, "bonded": "Rh to 5 Rh; C to 1 Rh (×4); O to 1 Rh"}, "top": {"eV_against_the_top_on_the_structures_mesh": 0.0, "parting_Rh1–O6_Å": 3.0, "bonded": "Rh to 5 Rh; C to 1 Rh (×4); O to 1 Rh (×2)"}, "after": {"eV_against_the_top_on_the_structures_mesh": -0.49, "parting_Rh1–O6_Å": 3.67, "bonded": "Rh to 5 Rh; C to 1 Rh (×5); O to 1 Rh (×2)"}}, "at_the_top": {"bonds_to_the_slab_Å": {"Rh1–Rh(s)": [2.69, 2.7, 2.71, 2.73, 2.73], "C2–Rh(s)": [1.97], "C4–Rh(s)": [1.97], "O6–Rh(s)": [2.13], "C8–Rh(s)": [2.2], "C10–Rh(s)": [2.13], "O11–Rh(s)": [2.09]}, "own_bonds_Å": {"Rh1–C2": 2.02, "C2–O3": 1.18, "Rh1–C4": 2.03, "C4–O5": 1.18, "O6–C7": 1.29, "C7–C8": 1.44, "C8–C10": 1.47, "C10–O11": 1.32, "C10–C12": 1.55, "C12–F13": 1.36, "C12–F14": 1.35, "C12–F15": 1.36, "C7–C16": 1.55, "C16–F17": 1.34, "C16–F18": 1.36, "C16–F19": 1.35}, "bader_charge_e": -1.13, "bader_charges_e": {"Rh1": 0.28, "C2": 0.82, "O3": -1.06, "C4": 0.84, "O5": -1.06, "O6": -1.06, "C7": 0.76, "C8": -0.12, "C10": 0.64, "O11": -0.99, "C12": 1.74, "F13": -0.61, "F14": -0.64, "F15": -0.64, "C16": 1.75, "F17": -0.64, "F18": -0.63, "F19": -0.61}, "work_function_eV": {"clean": 5.14, "with_it": 5.74}, "d_band_centre_of_the_bonded_atoms_when_clean_eV": -1.74, "largest_move_of_a_slab_atom_Å": 0.16, "wavenumbers_cm-1": "9i 33 39 42 48 51 55 61 71 84 95 105 139 146 186 190 196 212 221 291 297 310 325 327 339 352 364 366 367 384 410 428 472 500 539 552 600 620 649 705 764 811 867 975 1060 1064 1077 1107 1109 1167 1195 1264 1357 1401 1802 1826 3061", "structure_Å": "Rh1 0.00 0.00 0.89; C2 -0.66 -1.76 1.63; O3 -0.29 -2.33 2.60; C4 -1.41 1.20 1.74; O5 -1.39 1.76 2.78; O6 1.44 2.58 1.42; C7 2.40 3.22 2.00; C8 3.78 2.81 2.12; H9 4.42 3.57 2.57; C10 4.42 1.50 2.01; O11 3.86 0.30 1.95; C12 5.84 1.48 2.62; F13 5.76 1.32 3.97; F14 6.57 0.44 2.15; F15 6.54 2.62 2.39; C16 1.94 4.37 2.92; F17 0.84 4.99 2.45; F18 2.90 5.32 3.10; F19 1.64 3.87 4.14; Rh(s) -0.25 1.32 -1.44; Rh(s) 0.30 -1.35 -1.43; Rh(s) 2.15 0.41 -0.71; Rh(s) -2.45 0.92 0.09; Rh(s) -1.88 -1.82 0.09; Rh(s) 1.62 3.06 -0.65; Rh(s) 4.17 2.23 0.03; Rh(s) 4.50 -0.45 0.10"}}, "notes": ["Whatever has over nine atoms other than H is in a wider cell than the rest. Each energy is taken against its own cell's clean slab."], "run_times": ["a search for a fragment's poses with the learned potential PET-MAD (139 atoms): 3,197 s on 16 vCPUs (Intel Xeon).", "a search for a step's saddles with the learned potential PET-MAD, 2 runs (139 atoms): 2,907 to 3,936 s each on 16 vCPUs (AMD EPYC, Intel Xeon).", "rev-vdW-DF2 search for a saddle and its ends in our DFT code, with the learned potential PET-MAD choosing the steps, 3 runs (139 atoms): 2,330 to 10,380 s each on 16 vCPUs (AMD EPYC).", "rev-vdW-DF2 relaxation of a slab in our DFT code (120 atoms): 124 s on 16 vCPUs (AMD EPYC).", "rev-vdW-DF2 single point on a slab in our DFT code, with a search for lower electronic states, 3 runs (120 to 139 atoms): 351 to 678 s each on 16 vCPUs (AMD EPYC, Intel Xeon).", "r²SCAN+rVV10 single point on a slab in our DFT code, with a search for lower electronic states, 2 runs (120 to 139 atoms): 295 to 574 s each on 16 vCPUs (AMD EPYC, Intel Xeon).", "optB88-vdW single point on a slab in our DFT code, with a search for lower electronic states, 2 runs (120 to 139 atoms): 85 to 305 s each on 16 vCPUs (AMD EPYC, Intel Xeon).", "RPBE single point on a slab in our DFT code, with a search for lower electronic states, 2 runs (120 to 139 atoms): 82 to 174 s each on 16 vCPUs (AMD EPYC, Intel Xeon).", "searches for saddles and their ends with a learned potential, and not DFT (139 atoms): 31 s on one shared H100.", "rev-vdW-DF2 force constants of an adsorbate by finite differences in our DFT code, 4 runs (139 atoms): 1,464 to 2,831 s each on 16 vCPUs (AMD EPYC)."]}